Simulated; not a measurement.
{"formula": "Ni3PdZn4", "space_group": "R-3m", "property": "orbital make-up of the electronic states", "method": {"name": "r²SCAN, with Löwdin's projections of the states", "program": "our DFT code", "known_error": "In our tests on 61 crystals, our DFT code and VASP agreed within 0.05 eV on a centre and 1 point on a share nine times in ten, but another choice of orbitals often changes a share by 10 to 60% of itself, and typically moves a centre by 0.1 eV, or by 0.3 for an early metal's d and 0.7 for a metal's p."}, "notes": ["Our DFT code projects the states on free atoms' orbitals, made orthogonal by Löwdin's method, and our own script averages over energy, so counts and shares are approximate.", "A shell's centre is the mean energy of the middle 80% of its filled states, over all its element's atoms, and its marks are the means around their 10% and 90% points. Its count includes its share of the bonds, so a formally empty shell has one too.", "In our tests against measurement (in arXiv:1505.05245 and arXiv:2007.11150), r²SCAN put the d states of Zn and Cd 1.6 to 3.2 eV too high.", "Energies are from the Fermi level, and states are counted down to −12 eV, or −17 for Zn 3d. A shell may have gaps between its marks, so its centre is a mean and needn't be a level. Weight in a distant band can pull a mark far out, and the centre too.", "Densities of states are of both spins, and are converged to about 5%, except beside narrow peaks and in dips. Those at the Fermi level are averaged over about 0.1 eV, so beside a steep edge they take in its tail."], "caution": "Some of these results are doubtful; see the notes after them.", "values": {"filled_shells": {"Ni 3d": {"electrons_per_atom": 9.1, "centre_eV": -1.82, "lower_mark_eV": -3.4, "upper_mark_eV": -1.0}, "Pd 4d": {"electrons_per_atom": 9.6, "centre_eV": -3.73, "lower_mark_eV": -6.1, "upper_mark_eV": -2.0}, "Zn 3d": {"electrons_per_atom": 10.0, "centre_eV": -7.49, "lower_mark_eV": -7.9, "upper_mark_eV": -6.7}}, "states_at_the_fermi_level_per_eV_per_atom": 0.5, "mean_states_per_eV_per_atom_in_ranges_from_the_fermi_level": {"−1.5 to 0 eV": 1.01, "−0.3 to 0 eV": 0.37, "0 to 0.3 eV": 0.51, "0 to 1.5 eV": 0.35}, "shares_at_the_fermi_level_percent": {"Ni 3d": 52, "Pd 4d": 6, "Zn 3d": 1, "the rest": 40}, "states_at_the_fermi_level_per_eV_per_atom_of_its_element": {"Ni 3d": 0.7, "Pd 4d": 0.25, "Zn 3d": 0.009}}, "structure": {"cell": {"a": 4.098, "c": 20.17}, "sites": [["Ni", "3a", 0, 0, 0], ["Ni", "6c", 0, 0, 0.2506], ["Pd", "3b", 0, 0, 0.5], ["Zn", "6c", 0, 0, 0.1212], ["Zn", "6c", 0, 0, 0.3721]], "relaxed_in": "r²SCAN", "starting_structure": "a calculated one from the Alexandria database"}, "ground_state": {"method": "r²SCAN", "program": "our DFT code", "energy_above_hull_meV_per_atom": 38, "magnetic_order": "ferromagnetic", "kind_of_order_is_decided_in_this_method": false}, "notes_on_the_results": {"notes": ["Within 1.5 eV of the Fermi level the density of states, per eV and atom and averaged over about 0.1 eV, is highest (3.12) at −1.35 eV. It stays above half of that from −2.18 to −1.12 eV, which reaches beyond those 1.5 eV. Within 1.5 eV of the Fermi level it is lowest (0.25) at the upper end of that range.", "The rest of the states lies in shells that aren't named, such as most elements' outer s, or in no orbital, as between the atoms. At the Fermi level it is so large that the named shells are a poor description. Most metals' empty p shells aren't projected on, so their neighbours' counts and shares take in part of that weight.", "The remaining notes are on the crystal's structure and ground state.", "The magnetic order is undecided, since the lowest states are too close to rank with confidence. DFT often gives a metal weak moments that the real one lacks, so this one's may not be real."]}, "run_times": {"this_property": ["Our DFT code, r²SCAN single point with density of states (8 atoms, 10×10×10 k-mesh, 19×19×19 k-mesh for the density of states, spin-polarised): 71 s on 16 vCPUs (AMD EPYC)."]}}